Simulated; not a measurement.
{"formula": "Y5AuZn2", "space_group": "I4/mcm", "property": "electric field gradients and quadrupole couplings", "method": {"name": "r²SCAN", "program": "dft", "known_error": "These runs use's own PAW data, which differ from the ground state's."}, "notes": ["The gradients are for atoms at rest. Vzz is the tensor's principal value of largest size. A coupling is the size of eQVzz/h, for the isotope's tabulated quadrupole moment Q (Stone, IAEA, INDC(NDS)-0833, 2021). A site's number counts its element's sites in the structure's order.", "Spin–orbit coupling is left out, which can move the gradients at and beside Au. In our tests it moved some heavy elements' by next to nothing, and Bi's in Bi₂Se₃ by over half."], "caution": "Some of these results are doubtful; see the notes after them.", "values": {"sites": {"Y1": {"Vzz_1e21_V_per_m2": 4.61, "asymmetry": 0.0}, "Y2": {"Vzz_1e21_V_per_m2": 2.64, "asymmetry": 0.53}, "Au": {"Vzz_1e21_V_per_m2": -1.73, "asymmetry": 0.0, "Vzz_axis": "along c", "isotope": "197Au", "quadrupole_coupling_size_MHz": 22.9, "highest_NQR_line_MHz": 11.5}, "Zn": {"Vzz_1e21_V_per_m2": -5.39, "asymmetry": 0.54, "isotope": "67Zn", "quadrupole_coupling_size_MHz": 15.9, "highest_NQR_line_MHz": 4.54}}}, "structure": {"cell": {"a": 7.31, "c": 15.337}, "sites": [["Y", "4c", 0, 0, 0], ["Y", "16l", 0.171, 0.671, 0.1505], ["Au", "4a", 0, 0, 0.25], ["Zn", "8h", 0.3798, 0.8798, 0]], "relaxed_in": "r²SCAN", "starting_structure": "a calculated one from the Alexandria database"}, "ground_state": {"method": "r²SCAN", "program": "dft", "energy_above_hull_meV_per_atom": 47, "magnetic_order": "none"}, "notes_on_the_results": {"notes": ["By Löwdin's projections in the DFT code, Au's d orbitals hold 9.54 electrons, and dxy + dx²−y² − (dxz + dyz)/2 − dz² is −0.01, with z along the axis of Vzz. These counts move charge from anions to cations, so they compare only between sites with like neighbours, and to about 0.03 electron. A positive imbalance makes Vzz more positive, but uneven p orbitals, which aren't counted, often outweigh it.", "The gradient at Au is less sure than the known error says. Those of linear gold(I) were 11 to 38% too small, and those of square-planar gold(III) up to 1.9 mm/s off, most of all where the measured one is near zero.", "At Y1, Y2 and Zn, a coarser mesh of k-points may change the gradient by up to a quarter, or by 0.04 × 10²¹ V/m² where it is small."]}, "run_times": {"this_property": ["r²SCAN single point with electric field gradients (16 atoms, 432 k-points): 2.0 min on 4 vCPUs (Intel Xeon).", "r²SCAN single point with electric field gradients on a coarser k-mesh as a check (16 atoms, 245 k-points): 58 s on 4 vCPUs (Intel Xeon).", "r²SCAN single point (16 atoms, 245 k-points): 11 s on 16 vCPUs (AMD EPYC).", "Together these used 15 vCPU-minutes."]}}